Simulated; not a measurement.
{"formula": "CeHf3O8", "space_group": "P-1", "property": "Seebeck coefficient against doping and temperature", "of": {"carriers": "electrons"}, "method": {"name": "Boltzmann equation at a constant relaxation time, on r²SCAN's bands with spin–orbit coupling", "program": "The DFT code and BoltzTraP2 26.3.1", "known_error": "In our only tests with gaps over 1 eV in r²SCAN, on three oxides and TiCoSb, whose gaps reach 2.2 eV, it fell short of all 14 measured coefficients, typically by a third. Our checks add no k-points between the lines that a note describes, so a value can occasionally be off by several times what they show, above all where many bands cross near an edge, as in a supercell."}, "notes": ["Each mass is that of one parabolic band with as many electrons and the same conductivity or Seebeck coefficient.", "The values without an axis are for grains of all orientations side by side. In so low a symmetry the axes are the conductivity's principal ones, which are found anew at each doping and temperature.", "While one sign of carrier conducts, the coefficient depends on how the relaxation time changes with energy, and not on its length. The second set of values has scattering in proportion to the density of states, which in doped crystals missed measurements by more, nearly always falling short, and sometimes had the wrong sign.", "Doping only moves the Fermi level in the static crystal's bands, which is crude at 10²¹ per cm³. Phonon drag and polarons are left out, and whether the crystal can be so doped or so heated isn't calculated.", "The remaining notes are on the crystal's structure and ground state.", "The gap in r²SCAN is typically 20 to 30% too narrow, by our tests."], "caution": "Some of these results are doubtful; see the notes after them.", "structure": {"cell": {"a": 5.239, "b": 5.429, "c": 10.404, "alpha": 89.47, "beta": 88.98, "gamma": 82.34}, "sites": [["Ce", "2i", 0.2369, 0.2131, 0.2633], ["Hf", "2i", 0.2225, 0.7101, 0.4822], ["Hf", "2i", 0.2289, 0.2222, 0.7698], ["Hf", "2i", 0.2333, 0.7095, 0.9865], ["O", "2i", 0.0119, 0.4838, 0.1216], ["O", "2i", 0.0455, 0.9601, 0.1212], ["O", "2i", 0.0505, 0.465, 0.6238], ["O", "2i", 0.065, 0.9808, 0.6203], ["O", "2i", 0.4281, 0.9067, 0.8629], ["O", "2i", 0.4434, 0.8539, 0.3464], ["O", "2i", 0.4483, 0.3687, 0.4094], ["O", "2i", 0.4683, 0.3985, 0.8906]], "relaxed_in": "r²SCAN", "starting_structure": "an ordered model of a disordered alloy, made by putting other elements into a structure from the Materials Project or the Crystallography Open Database and relaxing it with the learned potential PET-OMat"}, "values": {"net_doping_per_cm3": [1e+18, 1e+19, 1e+20, 1e+21], "seebeck_coefficient_microvolt_per_K": {"300 K": [-818, -620, -421, -217], "600 K": [-853, -655, -456, -256], "900 K": [-886, -690, -491, -293]}, "seebeck_coefficient_with_scattering_by_density_of_states_microvolt_per_K": {"300 K": [-820, -622, -423, -220], "600 K": [-868, -670, -471, -272], "900 K": [-894, -708, -510, -312]}, "seebeck_coefficient_by_axis_microvolt_per_K": {"best conducting": {"300 K": [-816, -617, -418, -214], "600 K": [-846, -647, -449, -248], "900 K": [-877, -680, -481, -283]}, "second": {"300 K": [-823, -625, -426, -223], "600 K": [-862, -664, -465, -265], "900 K": [-894, -698, -499, -301]}, "third": {"300 K": [-814, -616, -417, -214], "600 K": [-865, -666, -468, -270], "900 K": [-916, -721, -523, -326]}}, "conductivity_over_relaxation_time_1e18_per_ohm_m_s": {"300 K": [6e-05, 0.0006, 0.0059, 0.055], "600 K": [3.2e-05, 0.00031, 0.0031, 0.03], "900 K": [2.3e-05, 0.00023, 0.0023, 0.022]}, "conductivity_over_relaxation_time_by_axis_1e18_per_ohm_m_s": {"best conducting": {"300 K": [0.00011, 0.0011, 0.01, 0.097], "600 K": [5.4e-05, 0.00054, 0.0053, 0.05], "900 K": [3.7e-05, 0.00037, 0.0037, 0.036]}, "second": {"300 K": [6.1e-05, 0.00061, 0.0061, 0.057], "600 K": [3.4e-05, 0.00034, 0.0034, 0.032], "900 K": [2.6e-05, 0.00026, 0.0026, 0.025]}, "third": {"300 K": [1.3e-05, 0.00013, 0.0012, 0.012], "600 K": [6.7e-06, 6.7e-05, 0.00067, 0.0063], "900 K": [5.4e-06, 5.4e-05, 0.00054, 0.0052]}}, "fermi_level_above_the_conduction_band_bottom_eV": {"300 K": [-0.23, -0.17, -0.11, -0.05], "600 K": [-0.48, -0.36, -0.24, -0.12], "900 K": [-0.73, -0.55, -0.38, -0.19]}, "conductivity_mass_in_electron_masses": {"300 K": [470, 470, 470, 510], "600 K": [890, 890, 900, 950], "900 K": [1200, 1200, 1200, 1300]}, "seebeck_mass_in_electron_masses": {"300 K": [12, 12, 12, 11], "600 K": [8.1, 8.1, 8.1, 7.7], "900 K": [7.1, 7.1, 7.1, 6.9]}, "highest_power_factor_over_relaxation_time_1e10_W_per_m_K2_s": {"300 K": 0.26, "600 K": 0.19, "900 K": 0.19}, "doping_at_that_power_factor_per_cm3": {"300 K": 1e+21, "600 K": 1e+21, "900 K": 1e+21}, "seebeck_coefficient_at_that_power_factor_microvolt_per_K": {"300 K": -217, "600 K": -256, "900 K": -293}, "gap_of_these_bands_eV": 2.3}, "ground_state": {"method": "r²SCAN", "program": "dft", "energy_above_hull_meV_per_atom": 62, "magnetic_order": "none"}, "notes_on_the_results": {"notes": ["The electrons are so heavy that they may hop rather than move in bands, which the calculation assumes.", "The bands have a gap of 2.30 eV, against a gap of 2.39 eV without spin–orbit coupling. r²SCAN puts empty f bands too low and filled ones too high, so these results would be unreliable if the narrow f bands of Ce lay near a band edge, which this calculation doesn't tell.", "Within 0.3 eV of their bottom, the conduction bands have minima at the zone-boundary point k = (0.5, 0.5, 0) (one valley), at the zone-boundary point k = (0.5, 0.5, 0.5) (one valley, 0.01 eV higher), at the zone-boundary point k = (0.5, 0, 0) (one valley, 0.14 eV higher), at the zone-boundary point k = (0.5, 0, 0.5) (one valley, 0.16 eV higher) and further off at other points. Here k is in the reciprocal axes of the conventional cell. Valleys with a barrier of under 15 meV between them count as one. Where two bands cross, the interpolation can make the crossing look like a valley.", "The electrons are so heavy that their band is probably the f band of Ce, so these values are unreliable.", "The sums count the calculated bands' states within 1.2 eV of the band edges, with BoltzTraP2's limit on the Fermi function's argument (fd._FD_XMAX) set to 60. For the second set, our script finds the mean squared velocity at each energy in bins of 0.005 meV, on up to eight randomly shifted k-meshes.", "BoltzTraP2 interpolated the bands from 777 k-points that symmetry leaves distinct, and misses further points near the edges by about 1 meV. The crystal's lattice planes lie up to 10.4 Å apart, so each k-point near a band edge was put on a line of 12 across the zone, at right angles to those planes. As a check, the sums were repeated with lines of half as many, and with a Fourier series that is smoother from one line to the next, each time with other random shifts. That changes the given tables of Seebeck coefficients and conductivities by 2% or less, with a coefficient's size taken as at least 86 μV/K and at most 500.", "At 900 K and light doping, the undoped crystal's own electrons and holes shrink the second set's values. Those values then hang on the gap.", "The highest power factor is sought among the dopings of 10¹⁷ to 10²¹ per cm³ that give the coefficient the carriers' own sign, and leave the Fermi level within 0.5 eV of the gap. At 300, 600 and 900 K it is still rising at one of those limits."]}, "run_times": {"this_property": ["r²SCAN+SOC single point with band energies, 9 runs (24 atoms, 40 k-points): from 2.4 min (bands at 7 k-points) to 28 min (bands at 114 k-points) on 16 vCPUs, summing to 2.0 h.", "BoltzTraP2, band interpolation and Boltzmann transport, 3 runs (24 atoms, 29 bands): from 21 s (405 irreducible k-points) to 32 s (777 irreducible k-points) on 4 vCPUs (AMD EPYC), summing to 78 s.", "BoltzTraP2, band interpolation and search for valleys (24 atoms, 29 bands, 213 irreducible k-points): 5 s on 4 vCPUs (AMD EPYC).", "Together these used 33 vCPU-hours."]}}